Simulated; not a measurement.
{"formula": "Ac2AsH2I", "space_group": "P-3m1", "property": "band gap under pressure", "method": {"name": "r²SCAN, from cells of slightly less and more volume with the shape and atoms relaxed, at 0 K", "program": "dft", "known_error": "In our tests of r²SCAN on nine mostly stiff crystals without moments, the gap's dE/d ln V was on average 1.0 eV from the measured one and its dE/dP 7 meV per GPa, though a soft crystal's error per GPa can be many times that."}, "notes": ["The slopes leave out spin–orbit coupling, which can change them.", "The remaining notes are on the crystal's structure and ground state.", "The gap in r²SCAN is typically 20 to 30% too narrow, by our tests."], "structure": {"cell": {"a": 4.361, "c": 9.03}, "sites": [["Ac", "2d", "1/3", "2/3", 0.2109], ["As", "1a", 0, 0, 0], ["H", "2d", "1/3", "2/3", 0.7533], ["I", "1b", 0, 0, 0.5]], "relaxed_in": "r²SCAN", "starting_structure": "a calculated one from the Alexandria database"}, "values": {"gap_slope_with_pressure_meV_per_GPa": 27.3, "gap_slope_with_log_volume_eV": -1.33, "least_direct_gap_slope_with_log_volume_eV": 1.74, "hydrostatic_bulk_modulus_GPa": 48.6}, "ground_state": {"method": "r²SCAN", "program": "dft", "energy_above_hull_meV_per_atom": 0, "band_gap_eV": 1.96, "band_gap_with_spin_orbit_eV": 1.92, "magnetic_order": "none"}, "notes_on_the_results": {"notes": ["With 2% less and more volume (steps of 0.02 in ln V), and the shape and atoms relaxed, the pressure changes by +1.02 and −0.93 GPa, which is a bulk modulus of 48.6 GPa. Each 1% of volume changes a by 0.27% and c by 0.45%.", "The r²SCAN gap changes by +27 meV when squeezed and by −26 meV when stretched, so dE/d ln V is −1.33 eV and dE/dP is 27.3 meV per GPa.", "The least direct gap changes by −35 meV when squeezed and by +34 meV when stretched, so its dE/d ln V is 1.74 eV and its dE/dP is −35.8 meV per GPa."]}, "run_times": {"this_property": ["r²SCAN relaxation in a fixed cell, 5 runs (6 atoms, 300 k-points): from 23 s (1 step) to 54 s (4 steps) on 4 vCPUs (Intel Xeon), summing to 3.3 min.", "r²SCAN single point with band energies, 3 runs (6 atoms, 81 k-points): from 19 s (bands at 46 k-points) to 21 s (bands at 47 k-points) on 4 vCPUs (Intel Xeon), summing to 60 s.", "Together these used 17 vCPU-minutes."]}}